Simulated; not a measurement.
{"molecule": "pyrrole", "what": "How pyrrole ionises, takes up an electron and breaks into ions, in the gas", "formula": "C4H5N", "smiles": "c1cc[nH]c1", "about": "Each species is calculated as one molecule in vacuum, in its lowest form found. Molecules are chosen to fill series, and some have never been made.", "series": ["The ions of aromatic heterocycles, in the gas", "Ions by the loss of H from aromatic heterocycles, in the gas"], "method": {"program": "PySCF 2.15.1, with density fitting. Our own code converges most of its orbitals, by direct minimisation, moves the atoms, and does some of its sums in a faster order.", "structures": "Relaxed in ωB97X-D3(BJ) and def2-TZVP (def2-SVP on C and H past 12 atoms), with core potentials beyond Kr, and with diffuse s and p functions for an anion. Differences of its forces gave the harmonic vibrations. Hirshfeld's charges and spins rest on spherical, spin-restricted Hartree–Fock atoms in their ground configurations, with fractional fillings.", "search": "A neutral's shapes, conformers and spins were searched with the learned potential OrbMol-v2, and then with DFT. Each ion was relaxed in its likely spins, first in def2-SVP, from the neutral's structure, from forms that the potential proposed and, with up to 8 atoms, from stretched and bent ones. It's the lowest form that any start reached, even if its bonds changed. Other isomers weren't searched for, and may lie lower.", "energies": "Differences of single points on those structures, with all electrons and scalar relativity (X2C), in x2c-TZVPPall with diffuse s, p and d functions (on H, x2c-TZVPall with a diffuse s). Each electronic state is the lowest found in ωB97X-D3(BJ), and the other methods start from it. Open shells are unrestricted, and so is a singlet where that was found to lower it. The main method is ωB97M-V, whose VV10 term is added after convergence, and B2GP-PLYP is a double hybrid. Each species has the spin that is lowest in ωB97M-V, unless all three other functionals put another lower. PBE0, and r²SCAN more so, tend to spread a hole or an extra electron too widely, which makes such ions too stable. An anion counts only if it holds its electron, in ωB97M-V and at its own structure, since the energy of one that doesn't depends on the basis.", "CCSD(T)": "On BHandHLYP's determinant of the same state, in x2c-QZVPPall with diffuse s to f functions (on H, x2c-TZVPPall with diffuse s and p). The empty orbitals are cut to the natural ones with fillings over about 10⁻⁴, and MP2 adds the rest. The valence is correlated, with the outer core of groups 1 to 12 and the filled d shell of groups 13 and 14. It isn't extrapolated to a complete basis.", "shared_terms": "Every method's value includes the same spin–orbit shift, from two-component X2C with Boettger's screening, in a split-valence basis, with 30% exact and 70% non-collinear Slater exchange, whose spin part is scaled where a transition metal's spin would otherwise change. In tests that scaling itself lowered a state by up to 0.14 eV (2% of an ionisation energy), and which states had it isn't recorded. The shift can also miss much of a degenerate level's lowering, which matters most in small radicals of heavy metals. Adiabatic values and thresholds are for 0 K, with the same unscaled zero-point energies. Vertical ones have none. An affinity is positive where the anion lies below the neutral."}, "checks_against_measurements": ["On 58 measured vertical ionisation energies of main-group molecules (all closed-shell, and mostly halides, hydrides and organics), ωB97M-V is off by a mean of 0.14 eV (1.3%), which passes the limit of 3% that was set beforehand, as do its trends. Its mean signed error is -0.7%, and its largest is 0.64 eV. Its differences between related molecules are 8% off, and 123 of the 123 that are clearly not zero have the right sign. The other methods' mean errors are PBE0-D3(BJ) 2.6% on 58, r²SCAN-D4 3.9% on 58, B2GP-PLYP-D3(BJ) 1.5% on 58, CCSD(T) 0.8% on 57.", "On 34 measured adiabatic ionisation energies of main-group molecules (mostly small hydrides, halides and alkyls, and none of Ga, In, Sn or Zn), ωB97M-V is off by a mean of 0.16 eV (1.6%), which passes the limit of 3% that was set beforehand, as do its trends. Its mean signed error is -1.5%, and its largest is 0.49 eV. Its differences between related molecules are 6% off, and 62 of the 63 that are clearly not zero have the right sign. The other methods' mean errors are PBE0-D3(BJ) 2.0% on 52, r²SCAN-D4 2.6% on 52, B2GP-PLYP-D3(BJ) 1.4% on 52, CCSD(T) 0.7% on 52. Cases that ωB97M-V was probably fitted to don't count for it.", "On 16 measured thresholds of dissociative ionisation (of halomethanes, three hydrides and three carbonyls), ωB97M-V is off by a mean of 0.25 eV (2.1%), which passes the limit of 3% that was set beforehand, as do its trends. Its mean signed error is -2.1%, and its largest is 0.86 eV. Its differences between related molecules are 8% off, and 20 of the 21 that are clearly not zero have the right sign. The other methods' mean errors are PBE0-D3(BJ) 0.8% on 16, r²SCAN-D4 2.1% on 16, B2GP-PLYP-D3(BJ) 4.0% on 16, CCSD(T) 1.0% on 14.", "Vertical affinities and the other thresholds have no check of their own."], "check_of_the_search": "120 of these molecules, of up to 25 atoms, were drawn at random and calculated again from other starts, with twice the search. Of 63 main-group ones, 59 kept their ionisation energies and adiabatic affinity within 0.05 eV (about 0.5% of an ionisation energy), and in 1 a value changed by over 0.2 eV or only one search found the ion. Of 57 with a transition metal, 54 kept their ionisation energies and adiabatic affinity within 0.05 eV (about 0.5% of an ionisation energy), and in none a value changed by over 0.2 eV or only one search found the ion.", "check_in_a_second_code": "Psi4 1.11 repeated ωB97M-V's single points for 56 small molecules drawn at random, from its own first guess and with no search for the electronic state. Of 99 adiabatic ionisation energies and affinities, 88 agree within 0.02 eV (about 0.2% of an ionisation energy, or 1% of an affinity), and 9 differ by over 0.1 eV. In 8 of those Psi4's total energies are the higher, as they would be if it stopped in a higher state. The median difference is 0.3 meV. ", "doubts": ["Some of these results are doubtful; see the notes after them."], "ionisation": {"vertical_ionisation_energy": {"eV": {"ωB97M-V": 8.29, "PBE0-D3(BJ)": 8.26, "r²SCAN-D4": 8.19, "B2GP-PLYP-D3(BJ)": 8.33, "CCSD(T)": 8.41}, "agreement": "They agree on its sign, and span 0.22 eV (3% of ωB97M-V's).", "of_which_eV": {"spin–orbit": 0.0}}, "adiabatic_ionisation_energy": {"eV": {"ωB97M-V": 8.08, "PBE0-D3(BJ)": 8.04, "r²SCAN-D4": 7.98, "B2GP-PLYP-D3(BJ)": 8.11, "CCSD(T)": 8.18}, "agreement": "They agree on its sign, and span 0.20 eV (2% of ωB97M-V's).", "of_which_eV": {"zero-point": -0.02, "spin–orbit": 0.0}}, "the_ion's_relaxation_from_the_neutral's_structure_in_ωB97M-V_eV": -0.2, "the_orbital_that_is_emptied_in_ωB97M-V": {"percent_on": {"C 2p": 99}, "rms_radius_Å": 1.6, "without_that_electron_it_is_a": "doublet"}}, "attachment": {"notes": ["At the neutral's structure, pyrrole⁻ isn't bound in these calculations, so no vertical affinity is given.", "No form of pyrrole⁻ was found that holds its electron and lies less than 1 eV above pyrrole, in ωB97X-D3(BJ) and without zero-point energy."]}, "breaking": {"a_threshold_is": "The least energy that an electron has to bring, for two parts at rest in their lowest forms. An ion can appear later than that, since no barrier or rate of breaking is calculated, and attachment happens only at the molecule's resonances, which aren't calculated either. A negative threshold means that the step gives out energy. To break a bond into neutrals or an ion pair, an electron usually has to excite the molecule first, which can take several eV more than the energy given. Only the breaks that are listed were calculated, and another, such as one within a ligand or the loss of H2 or HX, may need less.", "breaks": [{"parts": [{"species": "C4H4N (SMILES C1=C[N]C=C1)", "spins": {"C4H4N (SMILES C1=C[N]C=C1)": "doublet", "C4H4N⁺ (from the SMILES C1=C[N]C=C1)": "singlet", "C4H4N⁻ (from the SMILES C1=C[N]C=C1)": "singlet"}, "in_ωB97M-V_eV": {"adiabatic ionisation energy": 9.02, "adiabatic electron affinity": 2.09}}, {"species": "H", "name": "hydrogen atom", "spins": {"H": "doublet", "H⁺": "singlet", "H⁻": "singlet"}, "in_ωB97M-V_eV": {"adiabatic ionisation energy": 13.45, "adiabatic electron affinity": 0.76}}], "thresholds": [{"bond dissociation energy at 0 K": "pyrrole → C4H4N (SMILES C1=C[N]C=C1) + H", "eV": {"ωB97M-V": 4.04, "PBE0-D3(BJ)": 3.98, "r²SCAN-D4": 3.91, "B2GP-PLYP-D3(BJ)": 4.03, "CCSD(T)": 4.02}, "agreement": "They agree on its sign, and span 0.13 eV (3% of ωB97M-V's).", "of_which_eV": {"zero-point": -0.4, "spin–orbit": 0.0}}, {"dissociative ionisation": "e⁻ + pyrrole → C4H4N⁺ (from the SMILES C1=C[N]C=C1) + H + 2 e⁻", "eV": {"ωB97M-V": 13.05, "PBE0-D3(BJ)": 13.21, "r²SCAN-D4": 13.25, "B2GP-PLYP-D3(BJ)": 13.08, "CCSD(T)": 13.09}, "agreement": "They agree on its sign, and span 0.20 eV (2% of ωB97M-V's).", "of_which_eV": {"zero-point": -0.43, "spin–orbit": 0.0}, "dissociation_energy_of_pyrrole⁺_into_these_in_ωB97M-V_eV": 4.97}, {"dissociative ionisation": "e⁻ + pyrrole → C4H4N (SMILES C1=C[N]C=C1) + H⁺ + 2 e⁻", "eV": {"ωB97M-V": 17.49, "PBE0-D3(BJ)": 17.62, "r²SCAN-D4": 17.52, "B2GP-PLYP-D3(BJ)": 17.61, "CCSD(T)": 17.62}, "agreement": "They agree on its sign, and span 0.13 eV (1% of ωB97M-V's).", "of_which_eV": {"zero-point": -0.4, "spin–orbit": 0.0}, "dissociation_energy_of_pyrrole⁺_into_these_in_ωB97M-V_eV": 9.41}, {"dissociative attachment": "e⁻ + pyrrole → C4H4N⁻ (from the SMILES C1=C[N]C=C1) + H", "eV": {"ωB97M-V": 1.94, "PBE0-D3(BJ)": 1.94, "r²SCAN-D4": 1.91, "B2GP-PLYP-D3(BJ)": 1.88, "CCSD(T)": 1.88}, "agreement": "They agree on its sign, and span 0.06 eV (3% of ωB97M-V's).", "of_which_eV": {"zero-point": -0.41, "spin–orbit": 0.0}}, {"dissociative attachment": "e⁻ + pyrrole → C4H4N (SMILES C1=C[N]C=C1) + H⁻", "eV": {"ωB97M-V": 3.27, "PBE0-D3(BJ)": 3.4, "r²SCAN-D4": 3.24, "B2GP-PLYP-D3(BJ)": 3.52, "CCSD(T)": 3.3}, "agreement": "They agree on its sign, and span 0.28 eV (9% of ωB97M-V's).", "of_which_eV": {"zero-point": -0.4, "spin–orbit": 0.0}}, {"ion pair": "e⁻ + pyrrole → C4H4N⁺ (from the SMILES C1=C[N]C=C1) + H⁻ + e⁻", "eV": {"ωB97M-V": 12.29, "PBE0-D3(BJ)": 12.62, "r²SCAN-D4": 12.58, "B2GP-PLYP-D3(BJ)": 12.57, "CCSD(T)": 12.37}, "agreement": "They agree on its sign, and span 0.33 eV (3% of ωB97M-V's).", "of_which_eV": {"zero-point": -0.43, "spin–orbit": 0.0}}]}], "notes": ["In ωB97M-V the lowest dissociative ionisation here is e⁻ + pyrrole → C4H4N⁺ (from the SMILES C1=C[N]C=C1) + H + 2 e⁻, at 13.05 eV. It's the lowest in the other methods too.", "In ωB97M-V the lowest dissociative attachment here is e⁻ + pyrrole → C4H4N⁻ (from the SMILES C1=C[N]C=C1) + H, at 1.94 eV. It's the lowest in the other methods too."]}, "structures": [{"species": "pyrrole", "spin": "singlet", "starts_relaxed": {"by the learned potential": 16, "by DFT": 1}, "in_ωB97X-D3(BJ)": {"parts": [{"part": "CH", "count": 1, "distances_Å": {"C–H": 1.079}, "Hirshfeld_charge_e": -0.06}, {"part": "CH", "count": 1, "distances_Å": {"C–C": 1.425, "C–H": 1.079}, "Hirshfeld_charge_e": -0.06}, {"part": "CH", "count": 1, "distances_Å": {"C–C": 1.371, "C–H": 1.079}, "Hirshfeld_charge_e": 0.02}, {"part": "NH", "count": 1, "distances_Å": {"C–N": 1.37, "N–H": 1.003}, "Hirshfeld_charge_e": 0.07}, {"part": "CH", "count": 1, "distances_Å": {"C–C": 1.371, "N–C": 1.37, "C–H": 1.079}, "Hirshfeld_charge_e": 0.02}], "zero_point_energy_eV": 2.268, "atoms_Å": "C 0.000 0.000 0.000; C 0.744 1.209 -0.120; C -0.147 2.247 -0.022; N -1.396 1.713 0.153; C -1.316 0.345 0.167; H 0.390 -1.006 -0.033; H 1.810 1.303 -0.261; H 0.004 3.315 -0.062; H -2.242 2.243 0.254; H -2.197 -0.264 0.293"}}, {"species": "pyrrole⁺", "spin": "doublet", "⟨S²⟩_in_ωB97M-V": 0.76, "starts_relaxed": {"by the learned potential": 26, "by DFT": 2}, "in_ωB97X-D3(BJ)": {"parts": [{"part": "CH", "count": 1, "distances_Å": {"C–H": 1.08}, "Hirshfeld_charge_e": 0.12, "Hirshfeld_spin": 0.1}, {"part": "CH", "count": 1, "distances_Å": {"C–C": 1.367, "C–H": 1.08}, "Hirshfeld_charge_e": 0.12, "Hirshfeld_spin": 0.1}, {"part": "CH", "count": 1, "distances_Å": {"C–C": 1.43, "C–H": 1.082}, "Hirshfeld_charge_e": 0.28, "Hirshfeld_spin": 0.4}, {"part": "NH", "count": 1, "distances_Å": {"C–N": 1.356, "N–H": 1.011}, "Hirshfeld_charge_e": 0.19, "Hirshfeld_spin": 0.01}, {"part": "CH", "count": 1, "distances_Å": {"C–C": 1.43, "N–C": 1.356, "C–H": 1.082}, "Hirshfeld_charge_e": 0.28, "Hirshfeld_spin": 0.4}], "zero_point_energy_eV": 2.252, "atoms_Å": "C 0.000 0.000 0.000; C 1.239 0.578 0.004; C 2.198 -0.481 0.029; N 1.530 -1.661 0.040; C 0.196 -1.416 0.023; H -0.963 0.488 -0.017; H 1.484 1.630 -0.009; H 3.279 -0.439 0.039; H 1.957 -2.577 0.058; H -0.531 -2.218 0.027"}}], "notes_on_the_results": {"doubts": ["The methods disagree on the spin of C4H4N⁺ (from the SMILES C1=C[N]C=C1): the triplet is lower in r²SCAN-D4, by up to 0.10 eV. The relaxed C4H4N⁺ (from the SMILES C1=C[N]C=C1) is taken as the singlet in every method."]}, "run_times": ["search over shapes, conformers and spins, with the learned potential OrbMol-v2, 2 runs (9 to 10 atoms): 16 to 19 s each on 4 vCPUs (AMD EPYC, Intel Xeon).", "ωB97X-D3(BJ) relaxations of a neutral species, with its vibrations, and its single points in four functionals and with spin–orbit coupling, and its ions at that structure, its Hartree–Fock orbitals and its dipole in small fields, in PySCF, 3 runs (1 to 10 atoms): 6 to 663 s each on 4 vCPUs (AMD EPYC).", "CCSD(T) in a quadruple-zeta basis, in PySCF, 5 runs (9 to 10 atoms): 69 to 397 s each on 8 vCPUs (AMD EPYC).", "search over the ions' shapes, conformers and spins, with the learned potential OrbMol-v2, 2 runs (9 to 10 atoms): 35 to 43 s each on 4 vCPUs (AMD EPYC).", "ωB97X-D3(BJ) relaxations of a cation, with its vibrations, and its single points in four functionals and with spin–orbit coupling, in PySCF, 3 runs (1 to 10 atoms): 4 to 538 s each on 4 vCPUs (AMD EPYC).", "ωB97X-D3(BJ) relaxations of an anion, in PySCF (10 atoms): 58 s on 4 vCPUs (AMD EPYC).", "ωB97X-D3(BJ) relaxations of an anion, with its vibrations, and its single points in four functionals and with spin–orbit coupling, in PySCF, 2 runs (1 to 9 atoms): 4 to 599 s each on 4 vCPUs (AMD EPYC).", "CCSD(T) in a quadruple-zeta basis, in PySCF, 3 runs (1 atoms): 4 s each on 4 vCPUs (AMD EPYC)."]}